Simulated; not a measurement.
{"formula": "Ba2Pt4GeAs3", "space_group": "P-4m2", "property": "optical response and colour of a metal", "method": {"name": "r²SCAN", "program": "dft", "known_error": "In our tests on 21 metals, its reflectance near 633 nm missed the measured one by 4 percentage points in the median, but by 19 to 28 in copper, TiN and AuAl₂, and in an earlier test by 38 in VN."}, "notes": ["The spectrum is that of independent particles, without local fields or spin–orbit coupling. The free electrons' damping isn't calculated, but taken as 0.1 eV. The transitions between bands are smeared by 0.1 eV, and their lifetimes, which would smooth peaks and dips, are left out.", "A reflectance is a flat surface's at normal incidence, and the colour is that of its mirror reflection in daylight. They and ε are means over polarisations. The film is free-standing and has that mean ε, and the sunlight is AM1.5G. The sphere is far smaller than the wavelength, and a value for a range is a mean over photon energy.", "The lowest plasmon is taken as the first energy at which ε₁ rises through zero with an ε₂ under 2, or under 5 if that zero is sharp. The strongest peak of energy loss can lie far higher. Over 8 eV ε₁ often grazes zero, so the plasmon can be many eV wide, and another zero could have counted. Its energy hasn't been tested against measurement."], "structure": {"cell": {"a": 4.553, "c": 10.141}, "sites": [["Ba", "2g", 0, 0.5, 0.2522], ["Pt", "1a", 0, 0, 0], ["Pt", "1b", 0.5, 0.5, 0], ["Pt", "2g", 0, 0.5, 0.6139], ["Ge", "1c", 0.5, 0.5, 0.5], ["As", "1d", 0, 0, 0.5], ["As", "2g", 0, 0.5, 0.877]], "relaxed_in": "r²SCAN", "starting_structure": "a calculated one from the Alexandria database"}, "values": {"unscreened_plasma_energy_of_free_electrons_eV": 4.04, "least_unscreened_plasma_energy_over_polarisations_eV": 2.29, "polarisation_of_plasmon_and_onset": "across c", "lowest_plasmon_eV": 12.76, "interband_onset_eV": null, "reflectance_percent": {"450 nm": 36, "550 nm": 46, "633 nm": 51, "650 nm": 51}, "permittivity_at_633_nm": {"ε1": -2.9, "ε2": 12}, "interband_ε2": {"0.5 eV": 63, "0.75 eV": 29, "1 eV": 22, "1.25 eV": 19, "1.5 eV": 16, "2 eV": 11, "3 eV": 8.1, "5 eV": 8.0}, "plasmonic_quality_−ε1/ε2_at_633_nm": 0.24, "colour_CIELAB": {"L*": 73, "a*": 0, "b*": 11, "C*": 11}, "sunlight_absorbed_by_an_opaque_piece_percent": 45, "daylight_through_a_10_nm_film_percent": 39, "width_of_hyperbolic_range_eV": 0.0, "absorption_of_a_small_sphere_in_water_um2_per_um3": {"400 to 700 nm": 23, "700 to 1350 nm": 8.0}, "mean_interband_ε2_from_800_to_2500_nm": 26}, "ground_state": {"method": "r²SCAN", "program": "dft", "energy_above_hull_meV_per_atom": 90, "magnetic_order": "none"}, "notes_on_the_results": {"notes": ["The free electrons' plasma energy is 4.04 eV (4.7 across c and 2.3 along c). The plasmon is given for light polarised across c, where the crystal conducts best. That polarisation's ε₁ first rises through zero at 1.85 eV, but with an ε₂ of 11 that is too damped to count as a plasmon. The lowest zero that is sharp, or has little loss, is the plasmon at 12.76 eV. By axis, the lowest plasmons are: none under 8 eV (a zero at 1.85 eV is too damped) across c and 2.52 eV (a zero at 0.20 eV is too damped) along c.", "Up to 8 eV, the mean ε₂ of the transitions between bands has a local peak of 8.3 at 6.0 eV. For light polarised across c, the ε₂ of the transitions between bands is already over 1 at 0.3 eV, the lowest energy that is looked at, so no onset is given. A clear window, in which it stays under 1 just above the plasmon, is looked for only where the plasmon lies under 5 eV.", "At 633 nm, by axis, ε is 0.34 + 11i across c and −9.3 + 13i along c. Depending on the polarisation, it reflects 44% across c and 65% along c, a contrast of 21 points.", "Between 0.5 and 5 eV, a small sphere of it in water absorbs with its most prominent peak at 2.44 eV, where its cross-section for each volume is 29 μm² per μm³ and ε is −1.5 + 4.5i for the polarisation that absorbs most. By 5 eV that cross-section has risen further, to 42. The sphere's plasmon needs ε₁ near −3.5 and a small ε₂.", "From 6.52 eV to 7.81 eV, ε₁ is negative for one polarisation and positive for another, and that is the widest of several such stretches. But to count as hyperbolic it has to be larger in size than ε₂ in both, and no such range is 0.05 eV wide. Within that stretch it comes nearest at 7.62 eV, where ε is −1.6 + 7.2i across c and 1.6 + 7.6i along c."]}, "run_times": {"this_property": ["r²SCAN single point with independent-particle optics (10 atoms, 294 k-points, 147-point k-mesh for the optics, 169 bands, k·p interpolation between the k-points): 2.8 min on 4 vCPUs (Intel Xeon)."]}}